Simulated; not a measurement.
{"formula": "Ba3CoRu2O9", "space_group": "Cmcm", "property": "a calculation that gave no result", "of": {"calculation": "the vibrations' shifts with pressure"}, "method": {"name": "the vibrations' shifts with pressure, for the crystal as relaxed in r²SCAN+U (U = 2.3 eV on Co)", "program": "dft"}, "notes": ["The remaining notes are on the crystal's structure and ground state.", "The crystal's structure is within 0.1 Å of space group P6_3/mmc.", "r²SCAN+U can choose the wrong magnetic order, or give one to a crystal that really has none.", "With a U, an order of the d orbitals can distort a crystal far more than it really does."], "caution": "The crystal's structure or ground state is in some doubt; see the notes after the results.", "structure": {"cell": {"a": 5.778, "b": 9.979, "c": 14.2}, "sites": [["Ba", "4c", 0, 0.0026, 0.25], ["Ba", "8f", 0, 0.3352, 0.0892], ["Co", "4a", 0, 0, 0], ["Ru", "8f", 0, 0.331, 0.6543], ["O", "4c", 0, 0.5184, 0.25], ["O", "8f", 0, 0.1671, 0.5855], ["O", "8g", 0.2266, 0.7435, 0.25], ["O", "16h", 0.2409, 0.4113, 0.5824]], "relaxed_in": "r²SCAN+U (U = 2.3 eV on Co)", "starting_structure": "a calculated one from the Materials Project"}, "ground_state": {"method": "r²SCAN+U", "program": "dft", "energy_above_hull_meV_per_atom": 0, "magnetic_order": "antiferromagnetic"}, "notes_on_the_results": {"notes": ["It was stopped before it finished.", "The remaining notes are on the crystal's structure and ground state.", "The crystal's relaxation began in space group P6_3/mmc with 30 atoms in the primitive cell, and didn't keep that symmetry.", "The crystal has moments on Ru, which has no U, and in our tests on such compounds the gap in r²SCAN+U was typically a third of HSE06's.", "The ground state leaves out spin–orbit coupling, which is strong on Ru, and can change or remove the moments, and with them the order and any gap."]}, "run_times": {"this_calculation": ["r²SCAN+U relaxation in a fixed cell, 6 runs (60 atoms, 48 k-points, spin-polarised): from 76 s (3 steps) to 2.9 min (5 steps) on 16 vCPUs (AMD EPYC), summing to 12 min.", "r²SCAN+U finite-difference Γ-point phonons with their ground state, unfinished (60 atoms, 36 k-points, spin-polarised): 6.7 h on 16 vCPUs (Intel Xeon).", "Together these used 110 vCPU-hours."]}}